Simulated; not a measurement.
{"formula": "MgV5O10", "space_group": "P1", "property": "magnetic ordering temperature, exchange couplings and magnons", "method": {"name": "r²SCAN+U (U = 1 eV on V) fit to collinear orders' energies, with a classical Monte Carlo", "program": "The DFT code and UppASD 6.0.2", "known_error": "On oxides and fluorides with a U it was mostly too low, and came within a quarter of the measured ordering temperature for 7 of 9 in our first test but only 1 of 11 in a second, where it gave 0.1 to 2 times the measured one, and it was far too high for a ferromagnetic iodide."}, "notes": ["The couplings are from the energies of collinear orders, with the relaxed crystal held. 28 runs were made, in cells of up to 32 atoms. The k-meshes have 60 to 120 points.", "The Curie–Weiss temperature is much rougher than an ordering temperature, and can have the wrong sign where couplings compete.", "A coupling's neighbours are the number of such pairs that an atom of its first site has, on average.", "With a U the couplings and magnons may still be too strong. Classical spins order too low, which can hide that in the temperature.", "An element's sites are numbered as they come in the structure.", "The remaining notes are on the crystal's structure and ground state.", "In our tests on oxides, the gap in r²SCAN with a U missed measured ones by 0.5 eV on average, and was about as often too wide as too narrow.", "r²SCAN+U can choose the wrong magnetic order, or give one to a crystal that really has none."], "caution": "Some of these results are doubtful; see the notes after them.", "values": {"curie_temperature_K": 126, "mean_field_temperature_K": 237, "curie_weiss_temperature_K": 197, "model_keeps_the_order": true, "magnon_bandwidth_meV": 174, "spin_wave_stiffness_meV_Å2": 101, "exchange_stiffness_pJ_per_m": 1.6, "mean_spins_with_what_they_induce_μB": {"V1": 2.0, "V2": 1.0, "V3": 2.0, "V4": 1.0, "V5": 1.0}, "chief_couplings": [{"pair": "V1–V3", "distance_Å": 2.92, "neighbours": 1, "J_meV": 8.9}, {"pair": "V1–V3", "distance_Å": 3.25, "neighbours": 1, "J_meV": 7.3}, {"pair": "V2–V3", "distance_Å": 2.93, "neighbours": 1, "J_meV": 4.3}, {"pair": "V2–V3", "distance_Å": 3.1, "neighbours": 1, "J_meV": 4.7}, {"pair": "V2–V5", "distance_Å": 2.93, "neighbours": 1, "J_meV": 4.1}, {"pair": "V2–V5", "distance_Å": 3.17, "neighbours": 1, "J_meV": 3.7}, {"pair": "V4–V5", "distance_Å": 2.93, "neighbours": 1, "J_meV": 8.7}, {"pair": "V4–V5", "distance_Å": 2.98, "neighbours": 1, "J_meV": 7.9}, {"pair": "V1–V4", "distance_Å": 2.94, "neighbours": 1, "J_meV": 10.4}, {"pair": "V1–V4", "distance_Å": 3.1, "neighbours": 1, "J_meV": 7.7}, {"pair": "V3–V4", "distance_Å": 3.08, "neighbours": 1, "J_meV": 2.5}, {"pair": "V1–V2", "distance_Å": 3.66, "neighbours": 1, "J_meV": 34.4}, {"pair": "V1–V5", "distance_Å": 3.69, "neighbours": 1, "J_meV": 23.4}, {"pair": "V1–V5", "distance_Å": 3.82, "neighbours": 1, "J_meV": 5.1}, {"pair": "V3–V5", "distance_Å": 3.97, "neighbours": 1, "J_meV": 3.0}]}, "structure": {"cell": {"a": 5.267, "b": 5.523, "c": 7.22, "alpha": 78.64, "beta": 69.79, "gamma": 62.59}, "sites": [["Mg", "1a", 0, 0, 0], ["V", "1a", 0.1408, 0.5162, 0.8215], ["V", "1a", 0.4001, 0.0612, 0.2261], ["V", "1a", 0.5473, 0.557, 0.0556], ["V", "1a", 0.7141, 0.5426, 0.6037], ["V", "1a", 0.832, 0.0342, 0.4527], ["O", "1a", 0.0336, 0.2451, 0.4356], ["O", "1a", 0.2005, 0.8476, 0.2256], ["O", "1a", 0.3011, 0.2998, 0.0416], ["O", "1a", 0.3668, 0.7194, 0.8391], ["O", "1a", 0.5135, 0.3274, 0.625], ["O", "1a", 0.6008, 0.816, 0.4351], ["O", "1a", 0.6705, 0.2284, 0.2254], ["O", "1a", 0.7626, 0.771, 0.0335], ["O", "1a", 0.9016, 0.3361, 0.8277], ["O", "1a", 0.9427, 0.7607, 0.6206]], "relaxed_in": "r²SCAN+U (U = 1 eV on V)", "starting_structure": "a calculated one from the Materials Project"}, "ground_state": {"method": "r²SCAN+U", "program": "dft", "energy_above_hull_meV_per_atom": 68, "magnetic_order": "ferromagnetic"}, "notes_on_the_results": {"notes": ["They are fitted to E = −Σ J e·e over pairs of unit vectors, so a positive J favours parallel spins. There are 19 couplings, out to 4.2 Å, which take in those of longer bonds. Of the couplings, 4 are too small to tell from none, and taken as none. The fit misses the energies by 0.92 meV per spin, where those energies span 43 meV per spin. So large a misfit could hide weak couplings that matter, so the results are rough.", "All of one atom's couplings add up to: V1 +97.3, V2 +51.2, V3 +30.8, V4 +37.2, V5 +55.9 meV.", "In the model this order is stable against every small turn, so no spiral, canting or other order lies lower.", "The magnons are from linear spin-wave theory without anisotropy. Their stiffness is the geometric mean of three principal values that run from 73 to 140 meV Å².", "With the same couplings, quantum spins that all had one S would have mean-field and Curie–Weiss temperatures (S + 1)/S times as large as these classical ones. But the model's moments differ in size, and if the real spins do too, no such factor holds."]}, "run_times": {"this_property": ["r²SCAN+U single point, 28 runs (spin-polarised): from 21 s (16 atoms, 120 k-points) to 44 s (32 atoms, 60 k-points) on 16 vCPUs (AMD EPYC), summing to 14 min.", "UppASD, classical Heisenberg Monte Carlo temperature scan with the model's ground state and spin waves (5 spins and 15 couplings per cell, supercells of some thousands of spins): 15 s on 16 vCPUs (Intel Xeon).", "Together these used 3.8 vCPU-hours."]}}